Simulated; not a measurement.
{"formula": "TiCrAs2", "space_group": "P-3m1", "property": "magnetocrystalline anisotropy and orbital moments", "method": {"name": "r²SCAN with spin–orbit coupling, in the projected form, by second variation, summed by tetrahedra", "program": "dft", "known_error": "On 20 ferromagnetic metals in our tests, given their measured structures and orders, it had the measured easy direction for 16 and the anisotropy constant within a factor of two for 10, but another order can reverse its sign. r²SCAN has no unique form for spins that can tilt. On 60 random magnets with small cells, in the DFT code but with smearing, older PAW data and coarser k-meshes, the spin–orbit part in its multicollinear form, which we trust less, differed from the projected form's by a median of 21%, and had the other sign for 6. In the projected form, second variation came within 10% of self-consistent runs for 56 of the 58 of those that had both."}, "notes": ["The anisotropy is for 0 K, and includes the dipolar energy. We haven't tested the orbital moments against measurements.", "The remaining notes are on the crystal's structure and ground state.", "A non-collinear magnetic order, of which none was calculated, may be lower.", "r²SCAN can give a metal moments that are too large, or that the real one lacks, and can choose the wrong order."], "caution": "The crystal's structure or ground state is in some doubt; see the notes after the results.", "values": {"anisotropy_constant_MJ_per_m3": 0.1, "anisotropy_energy_meV_per_magnetic_atom": 0.044, "easy_axis": "a", "hard_axis": "[0.50 1 0.07]", "direction_is_clear_of_the_k_point_error": true, "orbital_moments_μB": {"spins along a": {"Cr": -0.007}, "spins along [−0.14 −0.27 1]": {"Cr": -0.009}}}, "structure": {"cell": {"a": 3.619, "c": 6.014}, "sites": [["Ti", "1a", 0, 0, 0], ["Cr", "1b", 0, 0, 0.5], ["As", "2d", "1/3", "2/3", 0.2593]], "relaxed_in": "r²SCAN", "starting_structure": "a calculated one from the Materials Project"}, "ground_state": {"method": "r²SCAN", "program": "dft", "energy_above_hull_meV_per_atom": 0, "magnetic_order": "antiferromagnetic"}, "notes_on_the_results": {"notes": ["In the calculated order, spins are opposed in 1/3 of the Cr–Cr pairs at 3.62 Å. The real crystal's pattern can be another.", "Spin–orbit coupling is added to the collinear state by second variation. In r²SCAN the spin moments within atomic spheres are Cr ±2.89; As ±0.09 and ±0.02 μB.", "The easiest direction is a. Spins along [−0.14 −0.27 1] cost 0.044 meV per magnetic atom more, and along [0.50 1 0.07], the hardest, 0.112. The barrier between the first two is K = 0.104 MJ/m³, to within about 0.004 from the k-points and how they are summed. The order has less symmetry than the crystal, and this is for the domain whose spins are reversed by the shortest step along [110] and kept by that along a.", "In meV per magnetic atom, the energy along [−0.14 −0.27 1] less that along a is made of +0.0080 from spin–orbit coupling in second variation with smearing, +0.0027 from removing the smearing and +0.0337 from the dipolar fields between the atoms (without a sample's shape). Half the change in each element's spin–orbit energy is Ti −0.0123, Cr +0.0032, As +0.0171. That splits what two elements cause together equally between them, and would add up to the first part if second order were exact.", "Orbital moments are means over a site's atoms, projected on orthogonalised (Löwdin) atomic orbitals, in second variation, and positive where parallel to the atom's spin.", "The dipolar part is summed over the spin density of the run without spin–orbit coupling. It leaves out each atom's field on itself, taking an atom to be all the points that lie nearest to it. With touching spheres as the atoms, it would be +0.0354 meV per magnetic atom, in place of +0.0337.", "In its projected form, r²SCAN sees the spin density only along the direction that is being tested, so a tilt of the spins away from that direction has no exchange field.", "The finest k-mesh has 1,200 points. The directions' energies are summed on it by tetrahedra, which have no smearing but converge more slowly with the k-mesh. The density, the spin and orbital moments and the elements' shares have a Gaussian smearing of 0.1 eV. The PAW data and the cutoff, of 528 eV, are the defaults of the DFT code.", "The remaining notes are on the crystal's structure and ground state.", "In its magnetic order, a distortion strains the crystal by up to 0.7% and shifts atoms by up to 0.10 Å, which is averaged out in the structure that is given."]}, "run_times": {"this_property": ["r²SCAN single point (16 atoms, 150 k-points, spin-polarised): 27 s on 8 vCPUs (Intel Xeon).", "NumPy and SciPy, dipolar sum over the spin density: 4 s on 8 vCPUs (Intel Xeon).", "r²SCAN single point with force-theorem magnetic anisotropy, continued from the converged state (16 atoms, 150 k-points, 1,200-point k-mesh for the non-self-consistent bands, spin-polarised): 5.5 min on 8 vCPUs (Intel Xeon).", "Together these used 48 vCPU-minutes."]}}